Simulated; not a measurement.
{"formula": "Ti5Ga2Ge", "space_group": "I4/mcm", "property": "magnetic ground state among collinear orders", "method": {"name": "r²SCAN", "program": "dft", "known_error": "On metals with no moment on V to Ni or in an f shell in our tests, it told rightly whether a magnet has a net moment or is an antiferromagnet in 4 of 7, gave moments to 7 of 18 that have no magnetic order, and made weak magnets' moments several times too large. Its competing phases and elements may have used any of our builds. Put on one zero, their energies agreed within 0.13 meV per atom in nine of ten, but about one magnetic run in fifty ended in another state."}, "notes": ["The moments are spins alone, and a site's is that within a sphere whose radius is about 0.4 of its atom's shortest bond.", "A label such as Ti1 counts that element's sites, in the structure's order.", "The polarisation is averaged over about 0.1 eV.", "r²SCAN can give a metal moments that are too large, or that the real one lacks, and can choose the wrong order."], "caution": "Some of these results are doubtful; see the notes after them.", "structure": {"cell": {"a": 6.742, "c": 11.545}, "sites": [["Ti", "4c", 0, 0, 0], ["Ti", "16l", 0.1655, 0.6655, 0.1539], ["Ga", "8h", 0.3678, 0.8678, 0], ["Ge", "4a", 0, 0, 0.25]], "relaxed_in": "r²SCAN", "starting_structure": "a calculated one from the Alexandria database"}, "values": {"magnetic_order": "ferromagnetic", "kind_of_order_is_decided_in_this_method": true, "net_moment_μB_per_formula_unit": 4.25, "magnetisation_T": 0.38, "site_moments_μB": {"Ti1": 0.88, "Ti2": 0.58, "Ga": -0.04, "Ge": -0.09}, "spin_polarisation_at_fermi_level_percent": 3, "list_of_orders": [{"order": "parallel spins", "energy_meV_per_magnetic_atom": 0}, {"order": "spins opposed in none of the Ti2–Ti2 pairs at 2.74 Å, 2/3 at 3.15 Å and 4/5 at 3.56 Å (0.6 μB on only 4/5 of the Ti)", "energy_meV_per_magnetic_atom": 15.4}, {"order": "spins opposed in none of the Ti2–Ti2 pairs at 2.74 Å, none of the Ti1–Ti2 pairs at 3.08 Å, none of the Ti2–Ti2 pairs at 3.15 Å, none at 3.56 Å and half of the Ti1–Ti1 pairs at 4.77 Å (0.6 to 0.9 μB on only 3/5 of the Ti)", "energy_meV_per_magnetic_atom": 23}, {"order": "spins opposed in all of the Ti2–Ti2 pairs at 2.74 Å, none of the Ti1–Ti2 pairs at 3.08 Å, 2/3 of the Ti2–Ti2 pairs at 3.15 Å, none at 3.56 Å and none of the Ti1–Ti1 pairs at 4.77 Å (0.2 to 0.9 μB on Ti)", "energy_meV_per_magnetic_atom": 42}]}, "ground_state": {"method": "r²SCAN", "program": "dft", "energy_above_hull_meV_per_atom": 55}, "notes_on_the_results": {"notes": ["By their coarse meshes of k-points, the list's energies can be several meV off.", "This is the lowest state found from 17 collinear starts. The list's distances and energies, per Ti, are from rougher runs with fewer k-points, on the structure relaxed from parallel spins. With the two compared states relaxed and with the full k-points, the best other state lies 13.0 meV per Ti higher. The list leaves out further states, from +24 up."]}}